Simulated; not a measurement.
{"formula": "ZnSe", "space_group": "F-43m", "property": "quasiparticle band gap", "method": {"name": "G₀W₀ from r²SCAN, without phonons or spin–orbit coupling, but for the values that name the coupling", "program": "dft", "known_error": "In our tests on 44 semiconductors without heavy atoms, none an oxide, G₀W₀ from r²SCAN missed the measured band gap by 0.15 eV on average, and was more often too wide."}, "notes": ["For the gap with spin–orbit coupling, each band edge is moved as the coupling moves it in r²SCAN.", "Excitons absorb light below this gap: by some tens of meV in a covalent semiconductor, by up to several tenths of an eV in an oxide, and by 1 to 4 eV where molecular ions or separate groups, such as NO₂⁻ or VO₄³⁻, hold them.", "The DFT code gives the quasiparticle levels, and our own scripts extrapolate them in plane waves and k-points and interpolate them onto a denser mesh of k-points."], "structure": {"cell": {"a": 5.666}, "sites": [["Zn", "4a", 0, 0, 0], ["Se", "4c", 0.25, 0.25, 0.25]], "relaxed_in": "r²SCAN", "starting_structure": "a measured one from the Crystallography Open Database"}, "values": {"band_gap_eV": 2.76, "gap_type": "direct", "valence_top_at": "Γ", "conduction_bottom_at": "Γ", "least_direct_gap_eV": 2.76, "numerical_error_eV": 0.08, "quasiparticle_weight_at_valence_top": 0.78, "quasiparticle_weight_at_conduction_bottom": 0.81, "gap_between_the_same_states_in_r²SCAN_eV": 1.86, "gap_between_the_same_states_with_bare_exchange_eV": 8.6, "band_gap_with_spin_orbit_eV": 2.64, "least_direct_gap_with_spin_orbit_eV": 2.64}, "measured": ["The measured band gap is 2.82 eV, at 6 K, taken here to be of the form with space group F-43m (quoted by Camargo-Martínez and Baquero, arXiv:1206.3780, 2012).", "A measured gap includes the effects of vibrations and of spin–orbit coupling, which usually narrow it, and an optical one is lower again by the exciton's binding. Where the gap is indirect, a value that isn't said to be direct or indirect may be the lowest direct gap.", "Measured: band gap 2.67 eV (cubic, 300 K).", "Measured: band gap 2.8 eV (cubic).", "Measured: band gap 2.7 eV (bulk).", "Measured: band gap 2.67 eV (300 K, direct).", "Measured: band gap 2.69 eV.", "Measured: band gap 2.58 eV (298 K, direct)."], "ground_state": {"method": "r²SCAN", "program": "dft", "energy_above_hull_meV_per_atom": 0, "band_gap_eV": 1.86, "magnetic_order": "none"}, "notes_on_the_results": {"notes": ["On 125 k-points, with the screening and the empty bands cut off at 100 eV, G₀W₀'s gap is an unconverged 2.68 eV. Extrapolating the mesh, from 64 and 125 points, changes that by +0.07 eV. Extrapolating the basis, by runs with harder PAW files and cutoffs of up to 600 eV on a coarser mesh, changes it by +0.01 eV. The numerical error is about ±0.08 eV, mostly from the k-mesh."]}, "run_times": {"this_property": ["G₀W₀@r²SCAN quasiparticle energies with their ground state, 6 runs (2 atoms): from 2 s (2×2×2 k-mesh, 117 bands, 100 eV screening cutoff) to 1.9 min (2×2×2 k-mesh, 1,536 bands, 600 eV screening cutoff) on 4 vCPUs (Intel Xeon), summing to 2.9 min.", "r²SCAN single point with band energies, 2 runs (2 atoms, 6×6×6 k-mesh): 1 s (bands at 4 k-points) and 1 s (bands at 1 k-point) on 4 vCPUs (Intel Xeon).", "r²SCAN+SOC single point with band energies (2 atoms, 6×6×6 k-mesh, with a search for the band edges): 6 s on 4 vCPUs (Intel Xeon).", "Together these used 12 vCPU-minutes."]}}